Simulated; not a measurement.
{"formula": "KBeAsO4", "space_group": "I-4", "property": "band gap", "method": {"name": "HSE06, without phonons or spin–orbit coupling, but for the values that name the coupling", "program": "dft"}, "caution": "The crystal's structure or ground state is in some doubt; see the notes after the results.", "structure": {"cell": {"a": 5.197, "c": 7.205}, "sites": [["K", "2a", 0, 0, 0], ["Be", "2c", 0, 0.5, 0.25], ["As", "2b", 0, 0, 0.5], ["O", "8g", 0.0956, 0.2487, 0.3675]], "relaxed_in": "r²SCAN", "starting_structure": "a calculated one from the Alexandria database"}, "values": {"band_gap_eV": 6.46, "gap_type": "direct", "valence_top_at": "Γ", "conduction_bottom_at": "Γ", "least_direct_gap_eV": 6.46, "band_gap_with_spin_orbit_eV": 6.46}, "ground_state": {"method": "r²SCAN", "program": "dft", "energy_above_hull_meV_per_atom": 14, "band_gap_eV": 5.21, "magnetic_order": "none"}, "notes_on_the_results": {"notes": ["Spin–orbit coupling doesn't change the gap in r²SCAN on this structure, and so is taken not to change HSE06's.", "The remaining notes are on the crystal's structure and ground state.", "The crystal lies 14 meV per atom above another structure of this formula, one built by analogy with a form of KBePO₄, in space group Pna2_1."], "on_the_method": {"known_error": "In our tests on 19 crystals other than halides to which it gave over 6 eV, HSE06 missed the measured gap, mostly an edge of absorption, by 0.65 eV on average, and was usually too narrow."}}, "run_times": {"this_property": ["HSE06 single point with band energies (7 atoms, 4×4×4 k-mesh, bands at 1 k-point): 8 s on 16 vCPUs (AMD EPYC).", "r²SCAN+SOC single point with band energies (7 atoms, 108 k-points, with a search for the band edges over many further k-points): 10 s on 16 vCPUs (AMD EPYC).", "Together these used 4.8 vCPU-minutes.", "Of these, the runs added for a study of the band edges with spin–orbit coupling (methods run: r²SCAN+SOC) used 2.7 vCPU-minutes.", "A calculation may also rest on runs that weren't added for it."]}}